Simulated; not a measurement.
{"formula": "V12MoAu3", "space_group": "Pmmm", "property": "plasma frequency and Fermi velocity", "method": {"name": "r²SCAN", "program": "The DFT code and BoltzTraP2 26.3.1", "known_error": "In our tests on 28 metals, its plasma frequencies missed the measured ones by 13% in the median and were mostly too high, most of all in the magnets Fe and FeSn, at 1.7 and 2.6 times the measured."}, "notes": ["BoltzTraP2 interpolated the bands from 1881 irreducible k-points. The sums over the Fermi surface are at 300 K, without spin–orbit coupling, averaged over magnetic domains. The plasma frequency is Drude's, unscreened. All electrons are taken to have one mean free path λ, which isn't calculated. Correlations that make electrons heavier are left out.", "These are the figures of the magnetic order that is given, and can change much with that order.", "The remaining notes are on the crystal's structure and ground state.", "r²SCAN can give a metal moments that are too large, or that the real one lacks, and can choose the wrong order."], "caution": "The crystal's structure or ground state is in some doubt; see the notes after the results.", "structure": {"cell": {"a": 4.853, "b": 4.853, "c": 9.692}, "sites": [["V", "2m", 0, 0.2562, 0], ["V", "2n", 0, 0.2493, 0.5], ["V", "2s", 0.5, 0, 0.1238], ["V", "2s", 0.5, 0, 0.3751], ["V", "4x", 0.2547, 0.5, 0.2445], ["Mo", "1f", 0.5, 0.5, 0], ["Au", "1h", 0.5, 0.5, 0.5], ["Au", "2q", 0, 0, 0.2485]], "relaxed_in": "r²SCAN", "starting_structure": "a calculated one from the Alexandria database"}, "values": {"plasma_frequency_eV": 1.79, "rms_fermi_velocity_1e5_m_per_s": 1.27, "resistivity_times_mean_free_path_1e-16_ohm_m2": 21.5, "lowest_plasma_frequency_eV": 1.55, "highest_plasma_frequency_eV": 1.98, "resistivity_times_mean_free_path_along_best_axis_1e-16_ohm_m2": 18.0, "resistivity_times_mean_free_path_along_worst_axis_1e-16_ohm_m2": 27.5}, "ground_state": {"method": "r²SCAN", "program": "dft", "energy_above_hull_meV_per_atom": 22, "magnetic_order": "antiferromagnetic"}, "notes_on_the_results": {"notes": ["The plasma frequency is 1.98 eV along a, 1.82 along b and 1.55 along c, with a root mean square of 1.79. On their own k-mesh, these sums have 1.08 states per eV and atom at the Fermi level.", "The resistivity times λ is 18.0 × 10⁻¹⁶ Ω m² along a, 21.2 along b and 27.5 along c, with a harmonic mean of 21.5.", "The remaining notes are on the crystal's structure and ground state.", "In its magnetic order, a distortion shifts atoms by up to 0.01 Å, which is averaged out in the structure that is given."]}, "run_times": {"this_property": ["r²SCAN single point with band energies, 11 runs (16 atoms, 384 k-points, spin-polarised): from 88 s (bands at 95 k-points) to 7.6 min (bands at 320 k-points) on 16 vCPUs, summing to 39 min.", "BoltzTraP2, band interpolation and Boltzmann transport, 4 runs (16 atoms, 24 bands): from 5 s (95 irreducible k-points) to 21 s (1,881 irreducible k-points) on 4 vCPUs (AMD EPYC), summing to 38 s.", "Together these used 10 vCPU-hours."]}}